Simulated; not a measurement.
{"formula": "Zr3Ru4Zn", "space_group": "R-3m", "property": "optical response and colour of a metal", "method": {"name": "r²SCAN", "program": "dft", "known_error": "In our tests on 21 metals, its reflectance near 633 nm missed the measured one by 4 percentage points in the median, but by 19 to 28 in copper, TiN and AuAl₂, and in an earlier test by 38 in VN."}, "notes": ["The spectrum is that of independent particles, without local fields or spin–orbit coupling. The free electrons' damping isn't calculated, but taken as 0.1 eV. The transitions between bands are smeared by 0.1 eV, and their lifetimes, which would smooth peaks and dips, are left out.", "A reflectance is a flat surface's at normal incidence, and the colour is that of its mirror reflection in daylight. They and ε are means over polarisations. The film is free-standing and has that mean ε, and the sunlight is AM1.5G. The sphere is far smaller than the wavelength, and a value for a range is a mean over photon energy. The dip is the lowest clear local minimum from 390 to 750 nm, and its place is only rough.", "The lowest plasmon is taken as the first energy at which ε₁ rises through zero with an ε₂ under 2, or under 5 if that zero is sharp. The strongest peak of energy loss can lie far higher. Over 8 eV ε₁ often grazes zero, so the plasmon can be many eV wide, and another zero could have counted. Its energy hasn't been tested against measurement."], "structure": {"cell": {"a": 4.537, "c": 21.919}, "sites": [["Zr", "3a", 0, 0, 0], ["Zr", "6c", 0, 0, 0.2428], ["Ru", "6c", 0, 0, 0.1221], ["Ru", "6c", 0, 0, 0.3756], ["Zn", "3b", 0, 0, 0.5]], "relaxed_in": "r²SCAN", "starting_structure": "a guess, made by putting other elements into another crystal's structure, and relaxing or resizing it with learned potentials"}, "values": {"unscreened_plasma_energy_of_free_electrons_eV": 4.18, "least_unscreened_plasma_energy_over_polarisations_eV": 4.11, "polarisation_of_plasmon_and_onset": "none, as they are those of the mean ε", "lowest_plasmon_eV": 13.43, "interband_onset_eV": null, "reflectance_percent": {"450 nm": 52, "550 nm": 51, "633 nm": 48, "650 nm": 47}, "permittivity_at_633_nm": {"ε1": 13, "ε2": 19}, "dip_in_reflectance": {"wavelength_nm": 700, "reflectance_percent": 45}, "interband_ε2": {"0.5 eV": 74, "0.75 eV": 54, "1 eV": 25, "1.25 eV": 23, "1.5 eV": 19, "2 eV": 20, "3 eV": 24, "5 eV": 14}, "colour_CIELAB": {"L*": 76, "a*": 0, "b*": -2, "C*": 2}, "sunlight_absorbed_by_an_opaque_piece_percent": 45, "daylight_through_a_10_nm_film_percent": 20, "width_of_hyperbolic_range_eV": 0.0, "absorption_of_a_small_sphere_in_water_um2_per_um3": {"400 to 700 nm": 8.5, "700 to 1350 nm": 5.8}, "mean_interband_ε2_from_800_to_2500_nm": 38}, "ground_state": {"method": "r²SCAN", "program": "dft", "energy_above_hull_meV_per_atom": 2, "magnetic_order": "none"}, "notes_on_the_results": {"notes": ["The free electrons' plasma energy is 4.18 eV (4.1 across c and 4.3 along c). The mean ε₁ first rises through zero at 0.49 eV, but with an ε₂ of 86 that is too damped to count as a plasmon. The lowest zero that is sharp, or has little loss, is the plasmon at 13.43 eV.", "Up to 8 eV, the mean ε₂ of the transitions between bands has local peaks of 85 at 0.6 eV and 25 at 2.9 eV. It is already over 1 at 0.3 eV, the lowest energy that is looked at, so no onset is given. A clear window, in which it stays under 1 just above the plasmon, is looked for only where the plasmon lies under 5 eV.", "At 633 nm, depending on the polarisation, it reflects 47% across c and 50% along c, a contrast of 2 points by the unrounded values.", "Between 0.5 and 5 eV, a small sphere of it in water absorbs with its most prominent peak at 1.64 eV, where its cross-section for each volume is 7.6 μm² per μm³ and ε is 5.1 + 16i for the polarisation that absorbs most. By 5 eV that cross-section has risen further, to 35. The sphere's plasmon needs ε₁ near −3.5 and a small ε₂.", "From 1.20 eV to 1.52 eV, ε₁ is negative for one polarisation and positive for another, and that is the widest of several such stretches. But to count as hyperbolic it has to be larger in size than ε₂ in both, and no such range is 0.05 eV wide. Within that stretch it comes nearest at 1.36 eV, where ε is 6.6 + 18i across c and −7.9 + 26i along c."]}, "run_times": {"this_property": ["r²SCAN single point with independent-particle optics (8 atoms, 500 k-points, 132 bands, k·p interpolation between the k-points): 1.9 min on 4 vCPUs (AMD EPYC)."]}}